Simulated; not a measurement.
{"formula": "Sr5LaZn6", "space_group": "Cmmm", "property": "plasma frequency and Fermi velocity", "method": {"name": "r²SCAN", "program": "The DFT code and BoltzTraP2 26.3.1", "known_error": "In our tests on 28 metals, its plasma frequencies missed the measured ones by 13% in the median and were mostly too high, most of all in the magnets Fe and FeSn, at 1.7 and 2.6 times the measured."}, "notes": ["BoltzTraP2 interpolated the bands from 5004 irreducible k-points. The sums over the Fermi surface are at 300 K, without spin–orbit coupling. The plasma frequency is Drude's, unscreened. All electrons are taken to have one mean free path λ, which isn't calculated. Correlations that make electrons heavier are left out."], "values": {"plasma_frequency_eV": 3.44, "rms_fermi_velocity_1e5_m_per_s": 4.66, "resistivity_times_mean_free_path_1e-16_ohm_m2": 21.2, "lowest_plasma_frequency_eV": 2.8, "highest_plasma_frequency_eV": 3.92, "resistivity_times_mean_free_path_along_best_axis_1e-16_ohm_m2": 17.0, "resistivity_times_mean_free_path_along_worst_axis_1e-16_ohm_m2": 28.5}, "structure": {"cell": {"a": 5.46, "b": 16.402, "c": 7.694}, "sites": [["Sr", "2a", 0, 0, 0], ["Sr", "4i", 0, 0.3334, 0], ["Sr", "4j", 0, 0.3312, 0.5], ["La", "2d", 0, 0, 0.5], ["Zn", "4l", 0, 0.5, 0.2711], ["Zn", "8n", 0, 0.1615, 0.2584]], "relaxed_in": "r²SCAN", "starting_structure": "a calculated one from the Alexandria database"}, "ground_state": {"method": "r²SCAN", "program": "dft", "energy_above_hull_meV_per_atom": 39, "magnetic_order": "none"}, "notes_on_the_results": {"notes": ["The plasma frequency is 3.92 eV along a, 3.50 along b and 2.80 along c, with a root mean square of 3.44. On their own k-mesh, these sums have 0.60 states per eV and atom at the Fermi level.", "The resistivity times λ is 17.0 × 10⁻¹⁶ Ω m² along a, 21.0 along b and 28.5 along c, with a harmonic mean of 21.2."]}, "run_times": {"this_property": ["r²SCAN single point with band energies, 13 runs (12 atoms, 144 k-points): from 11 s (bands at 50 k-points) to 2.2 min (bands at 1,836 k-points) on 16 vCPUs, summing to 11 min.", "BoltzTraP2, band interpolation and Boltzmann transport, 5 runs (12 atoms, 8 bands): from 2 s (50 irreducible k-points) to 18 s (1,836 irreducible k-points) on 4 vCPUs (AMD EPYC), summing to 36 s.", "BoltzTraP2, band interpolation and Boltzmann transport (12 atoms, 8 bands, 5,004 irreducible k-points): 1.7 min on 32 vCPUs (AMD EPYC).", "Together these used 3.8 vCPU-hours."]}}